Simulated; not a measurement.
{"material": "KNbO₃/SrZr₀.₂₅Ti₀.₇₅O₃ on KNbO₃(001)", "family": "junctions of perovskite oxides", "design": {"substrate": "KNbO3", "face": "001", "first": "KNbO3", "second": "SrZr0.25Ti0.75O3"}, "junction": "KNbO₃/SrZr₀.₂₅Ti₀.₇₅O₃ on KNbO₃(001)", "structure": "perovskite", "substrate": "KNbO₃", "face": "(001)", "method": {"program": "dft", "version": "0.2.0 for most permittivities and relaxations of superlattices", "settings": "PAW at 520 eV. Each layer is relaxed in r²SCAN as a strained bulk crystal. Its band edges are those of a dielectric-dependent hybrid, which is PBE0 with its share of exact exchange set once to the inverse of the layer's electronic permittivity in r²SCAN. r²SCAN adds the shifts from a finer k-mesh and from spin–orbit coupling. The potentials at the atoms of an r²SCAN superlattice line up the two layers, whose middles are held while the interfaces relax, and the barriers are the mean of its two interfaces'."}, "check_against_measurements": {"summary": "The barrier for holes was compared with five measured junctions (Schafranek et al., 2011; Treske et al., 2015; Baniecki et al., 2017; Kim et al., 2019; Hoffmann et al., 2026), which are too few for a verdict. Two of the five are photoemission values that their authors think 0.3 and 0.4 eV too small, and two more junctions were left out since laboratories disagree. Its mean error was 0.58 eV in a value, more than the measured values' mean size of 0.34 eV, and 0.43 eV in a change between two junctions, which beats predicting no change (0.73 eV) only through one of the five. Two barriers calculated as 1.1 eV were measured as 0.16 and 0.30 eV, and one calculated as −0.54 eV as 0.15 eV. HSE06, which hadn't been chosen beforehand, did better on the same five, with 0.37 eV in a value and 0.16 eV in a change. The barrier for electrons did worse than predicting no change, with a mean error of 1.2 eV on six junctions, whose values were derived from valence offsets and gaps, or from tunnelling fits that their authors call underestimates (Kim et al., 2017 and 2019; Cho et al., 2021). Alloys and the gaps are unchecked.", "properties": {"barrier for holes": {"bar": "missed, with too few cases, an error in a change of 0.43 eV, against a bar of 0.35 and 0.73 for predicting no change, and an error in a value of 0.58 eV, against a bar of 0.17", "least_change_taken_as_resolved": "0.75 eV"}}, "failed": {"barrier for electrons": "an error in a change of 0.83 eV, against a bar of 0.13 and 0.27 for predicting no change"}}, "warnings": "An alloy is one small ordered cell, the interfaces are undoped, and the atoms don't vibrate. Whether a layer could be grown, or would relax its strain, separate or take another structure, is untested. Each bulk layer keeps a centre of inversion, so a ferroelectric is calculated unpolarised. The superlattice's free planes can polarise. In five junctions with a titanate, barring their moves in the plane changed the r²SCAN line-up by up to 0.05 eV. Relaxed in the DFT code's r²SCAN, eleven alloys' lattice constants lay from 0.1% below to 0.8% above the interpolated ones, so an alloy's strains can be out by that much. Two B cations in equal amounts are in rock-salt order, whose gap may be far from a random alloy's. The layers share an AO plane at one interface and a BO₂ plane at the other, and the barriers are the mean of the two. Those planes leave no charge even where the cations' valences differ, so any electron gas is left out.", "definitions": "The barrier for electrons is the second layer's conduction edge less the first's, and that for holes is the first's valence edge less the second's. Of the four methods, the last is the result, and the only one that the check against measurements speaks of. The substrate only sets the lattice in the plane. Strain is positive under tension, against a lattice that in an alloy is interpolated linearly between calculated ones.", "barriers_from_the_first_layer_into_the_second_eV": {"r²SCAN": {"electrons": 0.46, "holes": -0.039}, "HSE06": {"electrons": 0.679, "holes": -0.039}, "dielectric-dependent hybrid": {"electrons": 0.668, "holes": 0.068}, "that hybrid with spin–orbit coupling": {"electrons": 0.707, "holes": 0.074}}, "calculated_alignment": "between straddling and staggered, as one barrier is under 0.1 eV", "layers": [{"material": "KNbO₃", "is_an_ordered_model_of_an_alloy": false, "strains_along_the_cell_vectors_in_the_plane_percent": [0.0, 0.0], "principal_strains_in_the_plane_percent": [0.0, 0.0], "strain_along_the_growth_percent": 0.0, "mean_bonds_A": {"Nb–O": 1.998}, "mean_B_O_B_angles_degrees": {"in the plane": 180.0, "across the plane": 180.0}, "electronic_permittivity_r2scan": 5.73, "share_of_exact_exchange": 0.174, "orbitals_of_the_edges_r2scan": {"valence": {"O 2p": 1.0}, "conduction": {"Nb 4d": 1.0}}, "gap_eV": {"r²SCAN": 1.947, "HSE06": 2.828, "dielectric-dependent hybrid": 2.934, "that hybrid with spin–orbit coupling": 2.889}, "structure_before_relaxing_A": {"symbols": ["O", "O", "O", "O", "O", "O", "O", "O", "O", "O", "O", "O", "Nb", "Nb", "Nb", "Nb", "K", "K", "K", "K"], "cell": [[5.652, 0.0, 0.0], [0.0, 5.652, 0.0], [0.0, 0.0, 7.992]], "positions": [[1.2717, 1.5543, -0.199828], [4.0977, 1.2717, 0.199828], [1.5543, 4.3803, -0.199828], [4.3803, 4.0977, 0.199828], [0.28256, 0.0, 1.998], [2.54344, 2.826, 1.998], [1.2717, 1.5543, 4.195828], [4.0977, 1.2717, 3.796172], [1.5543, 4.3803, 4.195828], [4.3803, 4.0977, 3.796172], [-0.28256, 0.0, 5.994], [3.10856, 2.826, 5.994], [0.0, 0.0, 0.0], [2.826, 2.826, 0.0], [0.0, 0.0, 3.996], [2.826, 2.826, 3.996], [2.826, 0.0, 1.998], [0.0, 2.826, 1.998], [2.826, 0.0, 5.994], [0.0, 2.826, 5.994]]}, "structure_after_relaxing_A": {"symbols": ["O", "O", "O", "O", "O", "O", "O", "O", "O", "O", "O", "O", "Nb", "Nb", "Nb", "Nb", "K", "K", "K", "K"], "cell": [[5.652, 0.0, 0.0], [0.0, 5.652, 0.0], [0.0, 0.0, 7.992261]], "positions": [[1.413109, 1.412932, 7.992041], [4.239109, 1.413068, 0.00022], [1.412891, 4.238932, 7.992041], [4.238891, 4.239068, 0.00022], [-0.000508, -0.000347, 1.998065], [2.826508, 2.825653, 1.998065], [1.413109, 1.412932, 3.99635], [4.239109, 1.413068, 3.99591], [1.412891, 4.238932, 3.99635], [4.238891, 4.239068, 3.99591], [5.652508, 0.000347, 5.994196], [2.825492, 2.826347, 5.994196], [0.0, -0.0, 0.0], [2.826, 2.826, 0.0], [0.0, -0.0, 3.99613], [2.826, 2.826, 3.99613], [2.825328, -0.000307, 1.998065], [0.000672, 2.825693, 1.998065], [2.826672, 0.000307, 5.994196], [-0.000672, 2.826307, 5.994196]]}}, {"material": "SrZr₀.₂₅Ti₀.₇₅O₃", "is_an_ordered_model_of_an_alloy": true, "strains_along_the_cell_vectors_in_the_plane_percent": [1.0, 1.0], "principal_strains_in_the_plane_percent": [1.0, 1.0], "strain_along_the_growth_percent": -0.22, "mean_bonds_A": {"Zr–O": 2.077, "Ti–O": 1.978}, "mean_B_O_B_angles_degrees": {"in the plane": 167.4, "across the plane": 169.5}, "electronic_permittivity_r2scan": 5.24, "share_of_exact_exchange": 0.191, "orbitals_of_the_edges_r2scan": {"valence": {"O 2p": 0.996}, "conduction": {"O 2p": 0.005, "Ti 3d": 0.991}}, "gap_eV": {"r²SCAN": 2.368, "HSE06": 3.468, "dielectric-dependent hybrid": 3.67, "that hybrid with spin–orbit coupling": 3.669}, "structure_before_relaxing_A": {"symbols": ["O", "O", "O", "O", "O", "O", "O", "O", "O", "O", "O", "O", "Zr", "Ti", "Ti", "Ti", "Sr", "Sr", "Sr", "Sr"], "cell": [[5.652, 0.0, 0.0], [0.0, 5.652, 0.0], [0.0, 0.0, 7.866859]], "positions": [[1.2717, 1.5543, -0.19667], [4.0977, 1.2717, 0.19667], [1.5543, 4.3803, -0.19667], [4.3803, 4.0977, 0.19667], [0.282602, 0.0, 1.966715], [2.543398, 2.826, 1.966715], [1.2717, 1.5543, 4.1301], [4.0977, 1.2717, 3.73676], [1.5543, 4.3803, 4.1301], [4.3803, 4.0977, 3.73676], [-0.282602, 0.0, 5.900144], [3.108602, 2.826, 5.900144], [0.0, 0.0, 0.0], [2.826, 2.826, 0.0], [0.0, 0.0, 3.93343], [2.826, 2.826, 3.93343], [2.826, 0.0, 1.966715], [0.0, 2.826, 1.966715], [2.826, 0.0, 5.900144], [0.0, 2.826, 5.900144]]}, "structure_after_relaxing_A": {"symbols": ["O", "O", "O", "O", "O", "O", "O", "O", "O", "O", "O", "O", "Zr", "Ti", "Ti", "Ti", "Sr", "Sr", "Sr", "Sr"], "cell": [[5.652, 0.0, 0.0], [0.0, 5.652, 0.0], [0.005263, -0.022192, 7.896953]], "positions": [[1.256749, 1.643324, 7.768727], [3.985678, 1.249916, 0.120373], [1.671584, 4.379892, 7.77658], [4.400513, 3.986483, 0.128226], [0.189905, 0.007445, 2.048136], [2.654894, 2.83115, 1.994987], [1.438614, 1.382058, 4.069364], [4.262772, 1.425345, 3.831164], [1.394491, 4.204463, 4.065789], [4.218648, 4.247749, 3.827589], [5.467358, -0.029637, 5.848817], [3.002368, 2.798657, 5.901966], [0.0, -0.0, -0.0], [2.826, 2.826, -0.0], [0.002631, -0.011096, 3.948477], [2.828631, 2.814904, 3.948477], [2.819613, -0.036241, 2.042177], [0.011407, 2.797432, 2.043994], [2.83765, 0.014048, 5.854776], [-0.006144, 2.832376, 5.852959]]}}], "superlattice": {"thicknesses_A": {"KNbO₃": 22.0, "SrZr₀.₂₅Ti₀.₇₅O₃": 25.7}, "atoms_held": [1, 3, 6, 8, 11, 14, 17, 20, 23, 26, 29, 31, 34, 36, 39, 42, 45, 48, 51, 53, 56, 59, 63, 66, 70, 73, 76, 79, 82, 85, 89, 92, 95, 98, 102, 105, 108, 111, 115, 118], "structure_before_relaxing_A": {"symbols": ["O", "O", "O", "O", "O", "O", "O", "O", "O", "O", "O", "O", "O", "O", "O", "O", "O", "O", "O", "O", "O", "O", "O", "O", "O", "O", "O", "O", "O", "O", "O", "O", "O", "Nb", "Nb", "Nb", "Nb", "Nb", "Nb", "Nb", "Nb", "Nb", "Nb", "Nb", "K", "K", "K", "K", "K", "K", "K", "K", "K", "K", "K", "O", "O", "O", "O", "O", "O", "O", "O", "O", "O", "O", "O", "O", "O", "O", "O", "O", "O", "O", "O", "O", "O", "O", "O", "O", "O", "O", "O", "O", "O", "O", "O", "O", "O", "O", "O", "O", "O", "O", "Zr", "Zr", "Zr", "Ti", "Ti", "Ti", "Ti", "Ti", "Ti", "Ti", "Ti", "Ti", "Ti", "Sr", "Sr", "Sr", "Sr", "Sr", "Sr", "Sr", "Sr", "Sr", "Sr", "Sr", "Sr", "Sr"], "cell": [[5.652, 0.0, 0.0], [0.0, 5.652, 0.0], [0.017105, -0.072124, 47.643815]], "positions": [[1.430214, 1.340808, 47.643595], [1.413109, 1.412932, 7.992041], [1.413109, 1.412932, 15.984302], [4.239109, 1.413068, 7.992481], [4.239109, 1.413068, 15.984742], [1.429996, 4.166808, 47.643595], [1.412891, 4.238932, 7.992041], [1.412891, 4.238932, 15.984302], [4.238891, 4.239068, 7.992481], [4.238891, 4.239068, 15.984742], [5.651492, -0.000347, 1.998065], [5.651492, -0.000347, 9.990326], [5.651492, -0.000347, 17.982587], [2.826508, 2.825653, 1.998065], [2.826508, 2.825653, 9.990326], [2.826508, 2.825653, 17.982587], [1.413109, 1.412932, 3.99635], [1.413109, 1.412932, 11.988611], [1.413109, 1.412932, 19.980872], [4.239109, 1.413068, 3.99591], [4.239109, 1.413068, 11.988171], [4.239109, 1.413068, 19.980432], [1.412891, 4.238932, 3.99635], [1.412891, 4.238932, 11.988611], [1.412891, 4.238932, 19.980872], [4.238891, 4.239068, 3.99591], [4.238891, 4.239068, 11.988171], [4.238891, 4.239068, 19.980432], [5.652508, 0.000347, 5.994196], [5.652508, 0.000347, 13.986457], [2.825492, 2.826347, 5.994196], [2.825492, 2.826347, 13.986457], [2.825492, 2.826347, 21.978718], [-0.0, -0.0, 0.0], [5.652, -0.0, 7.992261], [5.652, -0.0, 15.984522], [2.826, 2.826, 7.992261], [2.826, 2.826, 15.984522], [5.652, -0.0, 3.99613], [5.652, -0.0, 11.988391], [5.652, -0.0, 19.980652], [2.826, 2.826, 3.99613], [2.826, 2.826, 11.988391], [2.826, 2.826, 19.980652], [2.825328, -0.000307, 1.998065], [2.825328, -0.000307, 9.990326], [2.825328, -0.000307, 17.982587], [5.652672, 2.825693, 1.998065], [5.652672, 2.825693, 9.990326], [5.652672, 2.825693, 17.982587], [2.826672, 0.000307, 5.994196], [2.826672, 0.000307, 13.986457], [5.651328, 2.826307, 5.994196], [5.651328, 2.826307, 13.986457], [5.651328, 2.826307, 21.978718], [1.252802, 1.659968, 23.82473], [1.258065, 1.637776, 31.721683], [1.263328, 1.615584, 39.618636], [3.986994, 1.244368, 24.073329], [3.992257, 1.222176, 31.970282], [3.99752, 1.199984, 39.867235], [3.985678, 1.249916, 0.120373], [1.667637, 4.396536, 23.832583], [1.6729, 4.374344, 31.729536], [1.678163, 4.352152, 39.626489], [4.401829, 3.980935, 24.081182], [4.407092, 3.958743, 31.978135], [4.412355, 3.936551, 39.875088], [4.400513, 3.986483, 0.128226], [0.191221, 0.001897, 26.001092], [0.196484, -0.020295, 33.898045], [0.201747, -0.042487, 41.794998], [2.65621, 2.825602, 25.947943], [2.661473, 2.80341, 33.844896], [2.666736, 2.781218, 41.741849], [1.43993, 1.37651, 28.02232], [1.445193, 1.354318, 35.919273], [1.450456, 1.332126, 43.816226], [4.264088, 1.419797, 27.78412], [4.269351, 1.397605, 35.681073], [4.274614, 1.375413, 43.578026], [1.395807, 4.198915, 28.018745], [1.40107, 4.176723, 35.915698], [1.406333, 4.154531, 43.812651], [4.219964, 4.242201, 27.780545], [4.225227, 4.220009, 35.677498], [4.23049, 4.197817, 43.574451], [5.463411, -0.012993, 21.90482], [5.468674, -0.035185, 29.801773], [5.473937, 5.594623, 37.698726], [5.4792, 5.572431, 45.595679], [3.003684, 2.793109, 29.854922], [3.008947, 2.770917, 37.751875], [3.01421, 2.748725, 45.648828], [5.653316, -0.005548, 23.952956], [5.658579, -0.02774, 31.849909], [5.663842, -0.049932, 39.746862], [2.827316, 2.820452, 23.952956], [2.832579, 2.79826, 31.849909], [2.837842, 2.776068, 39.746862], [2.826, 2.826, -0.0], [5.655947, -0.016644, 27.901433], [5.66121, -0.038836, 35.798386], [5.666473, -0.061028, 43.695339], [2.829947, 2.809356, 27.901433], [2.83521, 2.787164, 35.798386], [2.840473, 2.764972, 43.695339], [2.820929, 5.610211, 25.995133], [2.826192, 5.588019, 33.892086], [2.831455, 5.565827, 41.789039], [0.012723, 2.791884, 25.99695], [0.017986, 2.769692, 33.893903], [0.023249, 2.7475, 41.790856], [2.833703, 0.030692, 21.910779], [2.838966, 0.0085, 29.807732], [2.844229, -0.013692, 37.704685], [2.849492, -0.035884, 45.601638], [5.647172, 2.826828, 29.805915], [5.652435, 2.804636, 37.702868], [5.657698, 2.782444, 45.599821]]}, "structure_after_relaxing_A": {"symbols": ["O", "O", "O", "O", "O", "O", "O", "O", "O", "O", "O", "O", "O", "O", "O", "O", "O", "O", "O", "O", "O", "O", "O", "O", "O", "O", "O", "O", "O", "O", "O", "O", "O", "Nb", "Nb", "Nb", "Nb", "Nb", "Nb", "Nb", "Nb", "Nb", "Nb", "Nb", "K", "K", "K", "K", "K", "K", "K", "K", "K", "K", "K", "O", "O", "O", "O", "O", "O", "O", "O", "O", "O", "O", "O", "O", "O", "O", "O", "O", "O", "O", "O", "O", "O", "O", "O", "O", "O", "O", "O", "O", "O", "O", "O", "O", "O", "O", "O", "O", "O", "O", "Zr", "Zr", "Zr", "Ti", "Ti", "Ti", "Ti", "Ti", "Ti", "Ti", "Ti", "Ti", "Ti", "Sr", "Sr", "Sr", "Sr", "Sr", "Sr", "Sr", "Sr", "Sr", "Sr", "Sr", "Sr", "Sr"], "cell": [[5.652, 0.0, 0.0], [0.0, 5.652, 0.0], [0.017105, -0.072124, 47.643815]], "positions": [[1.421199, 1.311522, 47.49315], [1.413109, 1.412932, 7.992041], [1.444942, 1.404705, 15.976134], [4.239109, 1.413068, 7.992481], [4.279402, 1.406979, 15.990002], [1.446966, 4.145115, 47.516092], [1.412891, 4.238932, 7.992041], [1.44477, 4.239616, 15.977616], [4.238891, 4.239068, 7.992481], [4.279774, 4.237239, 15.989259], [5.659565, 0.000133, 1.966431], [5.651492, -0.000347, 9.990326], [5.677194, -0.006375, 17.980982], [2.797372, 2.827428, 1.978819], [2.826508, 2.825653, 9.990326], [2.805782, 2.81837, 17.968193], [1.371738, 1.415271, 3.983383], [1.413109, 1.412932, 11.988611], [1.398303, 1.391918, 20.04177], [4.20962, 1.418719, 3.96862], [4.239109, 1.413068, 11.988171], [4.183118, 1.367787, 19.958093], [1.373438, 4.25269, 3.984141], [1.412891, 4.238932, 11.988611], [1.417343, 4.257784, 20.047166], [4.206334, 4.251163, 3.968989], [4.238891, 4.239068, 11.988171], [4.203547, 4.240563, 19.949042], [5.63691, 0.003128, 5.983635], [5.652508, 0.000347, 13.986457], [2.818149, 2.828938, 5.993823], [2.825492, 2.826347, 13.986457], [2.906186, 2.826339, 21.941823], [0.013355, 0.102308, 0.039986], [5.652, 0.0, 7.992261], [5.540537, -0.003574, 15.957157], [2.826, 2.826, 7.992261], [2.706689, 2.82215, 16.007047], [5.770944, 0.010556, 4.025979], [5.652, 0.0, 11.988391], [5.748869, -0.014953, 19.93888], [2.947523, 2.837107, 3.930487], [2.826, 2.826, 11.988391], [2.935706, 2.807086, 20.032161], [2.854366, 0.034651, 1.962599], [2.825328, -0.000307, 9.990326], [2.826929, -0.009243, 17.959972], [5.688934, 2.862853, 1.961645], [5.652672, 2.825693, 9.990326], [5.646182, 2.81772, 17.977643], [2.855, 0.004566, 5.996736], [2.826672, 0.000307, 13.986457], [5.675539, 2.830484, 5.997121], [5.651328, 2.826307, 13.986457], [5.691242, 2.806649, 22.026452], [1.640472, 1.289763, 23.891489], [1.258065, 1.637776, 31.721683], [1.250427, 1.623338, 39.635648], [4.315915, 1.545817, 24.169852], [3.992257, 1.222176, 31.970282], [3.978382, 1.181449, 39.839453], [4.242543, 1.388043, -0.075047], [1.403438, 4.098562, 23.934263], [1.6729, 4.374344, 31.729536], [1.685122, 4.357916, 39.665104], [4.090417, 4.304218, 24.112512], [4.407092, 3.958743, 31.978135], [4.422048, 3.918875, 39.879879], [4.229968, 4.197122, -0.055771], [0.201982, -0.076883, 26.03185], [0.196484, -0.020295, 33.898045], [0.106416, -0.021535, 41.81606], [2.644873, 2.776083, 25.983382], [2.661473, 2.80341, 33.844896], [2.692012, 2.749345, 41.755846], [1.408663, 1.369054, 28.053747], [1.445193, 1.354318, 35.919273], [1.404479, 1.314452, 43.820941], [4.275445, 1.385972, 27.79459], [4.269351, 1.397605, 35.681073], [4.228384, 1.371859, 43.668499], [1.439758, 4.184579, 28.060411], [1.40107, 4.176723, 35.915698], [1.376189, 4.167625, 43.772048], [4.208544, 4.197237, 27.789262], [4.225227, 4.220009, 35.677498], [4.198929, 4.165658, 43.631127], [5.502464, -0.010878, 21.896411], [5.456031, -0.088952, 29.808358], [5.473937, 5.594623, 37.698726], [5.549076, 5.521019, 45.656219], [3.017852, 2.765225, 29.87346], [3.008947, 2.770917, 37.751875], [2.895525, 2.758725, 45.664804], [5.674538, 0.013441, 23.969282], [5.658579, -0.02774, 31.849909], [5.677319, -0.049586, 39.758039], [2.818168, 2.830746, 24.079287], [2.832579, 2.79826, 31.849909], [2.860719, 2.765463, 39.752902], [2.85544, 2.964358, -0.019963], [5.661329, 0.136005, 27.910312], [5.66121, -0.038836, 35.798386], [5.795034, -0.058816, 43.741026], [2.830146, 2.951886, 27.947642], [2.83521, 2.787164, 35.798386], [2.954984, 2.767162, 43.702938], [2.83467, 5.720107, 25.986014], [2.826192, 5.588019, 33.892086], [2.888118, 5.560131, 41.800418], [-0.0028, 2.910108, 25.987272], [0.017986, 2.769692, 33.893903], [0.076347, 2.749381, 41.811829], [2.880413, -0.044411, 22.045308], [2.840127, 0.073159, 29.829406], [2.844229, -0.013692, 37.704685], [2.902889, -0.017225, 45.655261], [5.649421, 2.893192, 29.826971], [5.652435, 2.804636, 37.702868], [5.714374, 2.811304, 45.664946]]}}, "run_times": ["r²SCAN relaxation of a strained layer in the DFT code, 4 runs (20 atoms): 16 to 79 s each on 16 vCPUs (AMD EPYC, Intel Xeon).", "r²SCAN bands and permittivity of a strained layer in the DFT code, 2 runs (20 atoms): 78 to 156 s each on 16 vCPUs (AMD EPYC, Intel Xeon).", "r²SCAN, HSE06, dielectric-dependent hybrid and spin–orbit levels of a strained layer in the DFT code, 2 runs (20 atoms): 92 to 229 s each on 16 vCPUs (AMD EPYC).", "r²SCAN relaxation of the superlattice (120 atoms): 549 s on 16 vCPUs (Intel Xeon)."]}